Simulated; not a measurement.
{"material": "P6₄22 TaSi₂(10-10) on Fm-3m Ir₂P(110)", "family": "joints between two conductors", "design": {"substrate": "Ir2P", "film": "TaSi2", "fit": 1}, "method": "One abrupt interface between two stoichiometric slabs in vacuum, at 0 K, with the film strained to the substrate. Indices are on the axes of each space group's standard setting. Each crystal was relaxed beforehand in r²SCAN+rVV10 in VASP. The learned potential PET-MAD ranked its faces and endings, and with D3 chose the arrangement, and but for magnetic metals and some other magnets set the film's thinning and inner displacements and each slab's far face, which DFT holds as they are. r²SCAN+rVV10 in our DFT code (PAW, 480 eV, dipole correction) relaxed up to 6 Å on each side of the interface, and the same atoms of each slab alone, for up to three pairs of endings. The values are those of the pair with the highest work of separation less the cost of its two cuts, which is the potential's less what the bare slabs gain in DFT.", "check_against_measurements": {"summary": "The works were compared with published values for 30 pairs. The 6 pairs of solid elements, whose values rest on estimated surface energies, were 0.27 J/m² off (root mean square), but the 24 of a metal on a carbide, nitride or boride, mostly measured as liquid drops and then raised by 28% (the median by which the solid metals' calculated surface energies exceed their liquids' measured surface tensions), were 1.3 J/m² too high on average, and their differences hardly beat predicting none (1.15 against 1.26 J/m²). The work functions of 41 faces, nearly all of elements, were 0.31 eV off, and 0.11 eV too low on average. Works between other compounds, and the distance, are unchecked. About a fifth of the library was added after this comparison: most of its magnets, ordered alloys and semimetals, every crystal of over 24 atoms, and those with Pr, Nd or a noble gas.", "properties": {"work of separation": {"bar": "missed, with an error in a change of 1.18 J/m², against a bar of 0.45 and 1.44 for predicting no change", "least_change_taken_as_resolved": "1.45 J/m²"}, "contact potential": {"bar": "missed, with an error in a change of 0.41 eV, against a bar of 0.30 and 0.82 for predicting no change", "least_change_taken_as_resolved": "0.45 eV"}}}, "warnings": ["Nothing tests whether the two crystals would react, or whether this interface could be grown. Other faces, endings or oxygen contents can give very different values."], "substrate": {"formula": "Ir2P", "space_group": "Fm-3m", "lattice_lengths_A": [5.531, 5.531, 5.531], "face": "(110)", "cells_in_the_ending": 1, "outer_planes_before_relaxing": "Ir₂P, Ir₂P at 2.0 Å", "bare_work_function_eV": 5.13}, "film": {"formula": "TaSi2", "space_group": "P6_422", "lattice_lengths_A": [4.767, 4.767, 6.553], "face": "(10-10)", "cells_in_the_ending": 1, "outer_planes_before_relaxing": "Ta, Si₂ at 0.7 Å, Si at 1.3 Å, Ta₂ at 2.1 Å", "note": "The lattice lengths are the unstrained crystal's, and the bare levels the strained film's.", "bare_work_function_eV": 3.86}, "fit": "2 cells of TaSi₂(10-10) on 3 of Ir₂P(110), with [0001] along [1-1-2], in 64.9 Å² and 108 atoms; the film is strained by +3.4% and +0.5% in the plane and −0.7% along its normal", "values": {"work_of_separation_J_per_m2": 4.05, "shortest_distance_across_A": 2.27, "contact_potential_eV": -1.27}, "standard_errors": {"work_of_separation_J_per_m2": 0.03, "contact_potential_eV": 0.28, "shortest_distance_across_A": 0.04}, "definitions": {"work_of_separation_J_per_m2": "The energy to part the interface into two relaxed slabs, with the film still strained.", "shortest_distance_across_A": "The shortest distance between an atom of the substrate and one of the film.", "contact_potential_eV": "The film's work function less the substrate's, on the bare faces that join.", "standard_errors": "Rough allowances for tied endings, a field in a slab, charge in r²SCAN's bands or a semimetal's gap on the k-mesh. They aren't statistical, and leave out the method's own error."}, "search": ["the learned potential PET-MAD, with D3's dispersion, relaxed 32 placings of 2 pairs of endings, and has a work of separation of 4.33 J/m² for this one", "Ir₂P ends, before relaxing and in one cell of its face, in Ir₂P, Ir₂P at 2.0 Å", "TaSi₂ ends, before relaxing and in one cell of its face, in Ta, Si₂ at 0.7 Å, Si at 1.3 Å, Ta₂ at 2.1 Å", "TaSi₂ is chiral, and the search may have laid it in either hand"], "other_endings": ["in the same DFT with TaSi₂ ending in Si₂, Si at 0.7 Å, Ta₂ at 1.4 Å, Si at 2.2 Å, which ranks 0.04 J/m² behind: contact potential −0.70 eV and work of separation 3.99 J/m² (its joined cell's furthest atom, of Si, moved 0.49 Å)", "another pair of endings ties with the first, in this ranking or in the potential's alone, so its values could have come first"], "bonding": "shortest distance across 2.27 Å (Si–Ir, the film's atom first); contacts within 1.17 times their covalent radii and 0.7 Å of both atoms' shortest: Si–Ir 10.8 per nm² at 2.27–2.62 Å, Ta–P 3.1 per nm² at 2.34–3.20 Å, Ta–Ir 6.2 per nm² at 2.70–2.83 Å", "structure": {"cell_A": [[3.911, 5.531, 0.0], [-7.822, 5.531, 0.0], [0.0, 0.0, 35.84]], "symbols": "Ir Ir P Ir Ir P Ir Ir P Ir Ir P Ir Ir P Ir Ir P Ir Ir P Ir Ir P Ir Ir P Ir Ir P Ir Ir P Ir Ir P Ir Ir P Ir Ir P Ir Ir P Ir Ir P Ir Ir P Ir Ir P Si Si Si Ta Ta Si Si Si Ta Si Si Si Ta Ta Si Si Si Ta Si Si Si Ta Ta Si Si Si Ta Si Si Si Ta Ta Si Si Si Ta Si Si Si Ta Ta Si Si Si Ta Si Si Si Ta Ta Si Si Si Ta", "substrate_atoms": 54, "positions_from_the_learned_potential_A": [[-3.91, 4.17, 6.57], [-3.91, 6.89, 6.57], [-1.95, 8.3, 6.55], [-1.95, 6.92, 8.49], [-5.86, 4.15, 8.49], [-3.91, 5.53, 8.46], [-3.91, 9.68, 10.43], [0.0, 6.91, 10.43], [-1.95, 8.3, 10.44], [-1.95, 6.91, 12.38], [-1.95, 9.67, 12.39], [-3.9, 5.53, 12.33], [-3.95, 9.68, 14.31], [-3.91, 6.96, 14.29], [-1.95, 8.29, 14.35], [-1.94, 6.87, 16.45], [-5.87, 4.19, 16.2], [-3.86, 5.53, 15.99], [-3.91, 9.7, 6.57], [0.0, 1.36, 6.57], [-5.86, 8.3, 6.55], [-5.86, 6.92, 8.49], [1.96, 4.15, 8.49], [-7.82, 5.53, 8.46], [0.0, 4.15, 10.43], [-3.91, 6.91, 10.43], [-5.86, 8.3, 10.44], [-5.87, 6.91, 12.39], [1.94, 4.14, 12.38], [3.9, 5.53, 12.37], [-0.0, 4.14, 14.34], [0.01, 1.39, 14.34], [1.94, 2.76, 14.4], [-5.93, 6.88, 16.44], [1.92, 4.12, 16.37], [-3.92, 11.03, 16.21], [0.0, 4.17, 6.57], [0.0, 6.89, 6.57], [-1.95, 2.77, 6.55], [-1.95, 1.38, 8.49], [-1.95, 4.15, 8.49], [0.0, 5.53, 8.46], [-3.91, 4.15, 10.43], [0.0, 1.38, 10.43], [-1.95, 2.77, 10.44], [-1.95, 1.38, 12.4], [-1.93, 4.14, 12.37], [0.01, 5.53, 12.37], [-3.87, 4.11, 14.27], [0.0, 6.92, 14.35], [-1.94, 2.76, 14.41], [1.99, 6.88, 16.37], [-1.87, 4.11, 16.43], [0.0, 5.52, 16.22], [2.32, 3.56, 29.29], [-6.17, 4.51, 29.28], [0.03, 2.64, 28.89], [-3.52, 7.9, 28.21], [3.58, 5.69, 28.21], [-5.83, 6.8, 27.55], [-2.33, 9.8, 26.77], [2.39, 3.79, 26.77], [-3.88, 5.41, 26.16], [-3.61, 7.96, 25.52], [3.67, 5.63, 25.52], [-5.83, 6.8, 24.91], [2.31, 3.8, 24.15], [-2.25, 9.8, 24.16], [-3.88, 5.41, 23.43], [3.57, 5.67, 22.76], [-3.5, 7.93, 22.77], [-5.84, 6.79, 22.12], [2.26, 3.82, 21.45], [-2.21, 9.76, 21.42], [0.04, 2.66, 20.76], [-3.58, 7.92, 20.12], [3.66, 5.67, 20.11], [-5.84, 6.94, 19.03], [-2.01, 8.85, 18.29], [2.32, 3.83, 18.71], [-4.0, 5.32, 18.29], [-1.59, 6.32, 29.29], [-2.26, 1.74, 29.28], [-3.88, 5.41, 28.89], [0.39, 5.14, 28.21], [-0.33, 8.46, 28.21], [-1.92, 4.03, 27.55], [1.58, 7.04, 26.77], [-1.52, 6.56, 26.77], [0.03, 2.65, 26.16], [0.3, 5.2, 25.52], [-0.24, 8.4, 25.52], [-1.92, 4.03, 24.91], [-1.6, 6.56, 24.15], [1.66, 7.03, 24.16], [0.04, 2.65, 23.4], [-0.35, 8.45, 22.79], [0.42, 5.15, 22.76], [-1.92, 4.03, 22.14], [-1.63, 6.58, 21.49], [1.74, 7.0, 21.46], [-3.88, 5.4, 20.92], [0.34, 5.17, 20.12], [-0.24, 8.4, 20.15], [-1.92, 3.98, 19.08], [1.7, 7.01, 18.73], [-1.63, 6.48, 18.8], [0.02, 2.7, 17.9]], "relaxed_positions_A": [[-3.91, 4.17, 6.57], [-3.91, 6.89, 6.57], [-1.95, 8.3, 6.55], [-1.95, 6.92, 8.49], [-5.86, 4.15, 8.49], [-3.91, 5.53, 8.46], [-3.91, 9.68, 10.43], [0.0, 6.91, 10.43], [-1.95, 8.3, 10.44], [-1.95, 6.91, 12.38], [-1.95, 9.68, 12.4], [-3.9, 5.54, 12.35], [-3.96, 9.7, 14.33], [-3.91, 6.98, 14.33], [-1.95, 8.31, 14.33], [-1.94, 6.89, 16.54], [-5.87, 4.19, 16.2], [-3.86, 5.55, 16.03], [-3.91, 9.7, 6.57], [0.0, 1.36, 6.57], [-5.86, 8.3, 6.55], [-5.86, 6.92, 8.49], [1.96, 4.15, 8.49], [-7.82, 5.53, 8.46], [0.0, 4.15, 10.43], [-3.91, 6.91, 10.43], [-5.86, 8.3, 10.44], [-5.87, 6.91, 12.39], [1.94, 4.15, 12.39], [3.9, 5.54, 12.38], [-0.02, 4.15, 14.37], [0.03, 1.41, 14.37], [1.95, 2.77, 14.39], [-5.93, 6.87, 16.52], [1.93, 4.12, 16.39], [-3.93, 11.04, 16.22], [0.0, 4.17, 6.57], [0.0, 6.89, 6.57], [-1.95, 2.77, 6.55], [-1.95, 1.38, 8.49], [-1.95, 4.15, 8.49], [0.0, 5.53, 8.46], [-3.91, 4.15, 10.43], [0.0, 1.38, 10.43], [-1.95, 2.77, 10.44], [-1.96, 1.39, 12.42], [-1.92, 4.15, 12.37], [0.01, 5.54, 12.39], [-3.84, 4.14, 14.29], [-0.03, 6.94, 14.39], [-1.94, 2.77, 14.4], [1.97, 6.89, 16.38], [-1.87, 4.11, 16.51], [0.0, 5.53, 16.24], [2.34, 3.53, 29.36], [-6.15, 4.48, 29.36], [0.05, 2.61, 28.97], [-3.51, 7.87, 28.28], [3.6, 5.66, 28.28], [-5.82, 6.77, 27.63], [-2.31, 9.77, 26.85], [2.41, 3.76, 26.85], [-3.86, 5.38, 26.24], [-3.59, 7.93, 25.59], [3.69, 5.6, 25.59], [-5.82, 6.77, 24.99], [2.33, 3.77, 24.23], [-2.23, 9.77, 24.23], [-3.87, 5.39, 23.51], [3.6, 5.62, 22.81], [-3.48, 7.91, 22.82], [-5.81, 6.77, 22.18], [2.26, 3.79, 21.49], [-2.19, 9.75, 21.43], [0.06, 2.63, 20.83], [-3.6, 7.9, 20.16], [3.68, 5.63, 20.16], [-5.85, 6.92, 19.09], [-1.99, 8.82, 18.29], [2.32, 3.83, 18.73], [-4.02, 5.26, 18.35], [-1.57, 6.29, 29.36], [-2.24, 1.71, 29.36], [-3.86, 5.38, 28.97], [0.41, 5.11, 28.28], [-0.31, 8.43, 28.28], [-1.91, 4.0, 27.63], [1.6, 7.01, 26.85], [-1.5, 6.53, 26.85], [0.05, 2.62, 26.24], [0.32, 5.17, 25.59], [-0.22, 8.37, 25.59], [-1.91, 4.0, 24.99], [-1.58, 6.53, 24.23], [1.68, 7.0, 24.23], [0.05, 2.62, 23.48], [-0.33, 8.41, 22.84], [0.42, 5.14, 22.81], [-1.92, 3.99, 22.18], [-1.64, 6.55, 21.53], [1.79, 6.97, 21.5], [-3.87, 5.37, 20.97], [0.34, 5.17, 20.17], [-0.18, 8.35, 20.18], [-1.91, 3.96, 19.13], [1.77, 6.96, 18.75], [-1.69, 6.46, 18.87], [0.02, 2.71, 17.9]], "largest_force_eV_per_A": 0.047}, "run_times": ["structure search with the learned potential PET-MAD and D3 (108 atoms): 338 s on 16 vCPUs (AMD EPYC).", "r²SCAN+rVV10 relaxation of a slab in our DFT code, 5 runs (54 to 108 atoms): 58 to 312 s each on 16 vCPUs (AMD EPYC, Intel Xeon).", "r²SCAN+rVV10 single point of a slab in our DFT code, 5 runs (54 to 108 atoms): 33 to 388 s each on 16 vCPUs (AMD EPYC, Intel Xeon)."]}